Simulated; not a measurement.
{"material": "amorphous Al₀.₅Hf₀.₅O₁.₂₇N₀.₃₂ on InSb", "family": "amorphous insulators on silicon, germanium and other cubic channels", "design": {"channel": "InSb", "host": "Al", "guest": "Hf", "share": 0.5, "nitrogen": 0.2}, "what": "one periodic stack of amorphous Al₀.₅Hf₀.₅O₁.₂₇N₀.₃₂ and InSb(001), with two interfaces", "formula": "Al38Hf38In48N26O106Sb40", "method": "A stack is periodic, with two abrupt interfaces on InSb(001), and has no native oxide, interlayer, hydrogen or fixed charge. Both of the channel's faces end in In. The insulator has just enough extra anions to take the electrons of the faces' cut bonds. The insulator was melted and quenched between the faces by the learned potential PET-MAD, with every mass set to 25 u, under restraints that keep the channel whole, its back bonds free of anions, the anions apart and the film unpolarised. Then r²SCAN relaxed it for up to about eight steps at one k-point, with the channel's inner planes held, and lined up the two sides by the potentials at their atoms. The insulator's edges are medians over 6 cells of the glass alone, which PET-MAD quenched and r²SCAN relaxed. They are from PBE0 with 1/ε∞ of exact exchange, in one snapshot of PET-MAD's zero-point and 300 K vibrations. The channel's edges are HSE06's at r²SCAN's lattice, with the valence edge raised as spin–orbit coupling raises r²SCAN's. The code is our DFT code, but for the channel's lattice and spin–orbit shift and the glass's ε∞, which are VASP's.", "check_against_measurements": {"summary": "This method failed its check, against internal photoemission from one group on 12 channels and photoemission from seven groups on silicon. Between channels, a change in the insulator's conduction edge over the channel's valence edge was 0.68 eV off (root mean square), where 0.5 was allowed and predicting no change gives 0.70. A change of insulator was 0.69 eV off for electrons, against 0.64, and 0.87 for holes, against 0.92. Without silica, both were about twice as far off as predicting no change. Against internal photoemission, the conduction edges of insulators other than silica lay 0.5 eV too low on silicon, on average, and 0.5 eV too high on germanium. Barriers for holes were 0.7 eV too high on average, and Al₂O₃'s and HfO₂'s on silicon 0.9 to 2.3 eV too high. Nine of the alloy channels weren't compared, SiGe among them. The channel's gap, which the barrier for electrons subtracts, is unchecked, as are the density, the permittivity and the bonds.", "properties": {}}, "caveats": ["The potential feels no long-range field, and it sets where the ions near the interface end up, and so the interface's dipole. Melting eight pairs again in r²SCAN moved their mean barriers by up to 0.7 eV, and the standard errors leave that out.", "A stack has a gap if r²SCAN gives it over 0.3 eV at its one k-point. The others are averaged in, and the mean is unsound if they are the majority.", "By our own rule, a cell is partly crystallised if its cations' strongest Bragg peak is over half a perfect crystal's. Glassy ones have 0.15 to 0.4 of it, and some lie between.", "The hybrid's gaps of these glasses can miss those of real films by about 2 eV either way. Silica's is 9.9 eV against a measured 8.9 (Afanas'ev and Stesmans, 2000)."], "caution": "Some of these results are doubtful; see the notes after them.", "against_photoemission": "This very pair wasn't compared. In the check's Al₂O₃ on InSb, the insulator's conduction edge over the channel's valence edge is 0.12 eV above one group's measured value, and the barrier for holes is 0.94 eV above what follows from that group's gap of the insulator. Nitrogen moves the valence edge, and this design may miss by another amount.", "this_stack": {"electron_barrier_ev": 3.208, "hole_barrier_ev": 2.288, "r2scan_gap_at_one_k_point_ev": 0.97}, "mean_of_all_stacks": {"electron_barrier_ev": 2.997, "hole_barrier_ev": 2.497, "percent_with_a_gap": 90.0}, "partly_crystallised": false, "strongest_bragg_peak_of_the_cations": 0.216, "mean_atom_of_the_channel_faces": {"bonds_to_insulator_anions": 2.062, "bonds_to_insulator_cations": 0.312, "bonds_along_the_face": 0.0, "share_with_under_four_bonds": 0.125}, "largest_force_left_ev_angstrom": 0.095, "quench_ps": 13.8, "structure_from_learned_potential": {"lattice_angstrom": [[13.113, 0.0, 0.0], [0.0, 13.113, 0.0], [0.0, 0.0, 33.661]], "sites_fractional": [["In", 0.0428, 0.0234, 0.4872], ["In", 0.2601, 0.2739, 0.4934], ["In", 0.9784, 0.4873, 0.4893], ["In", 0.2595, 0.7679, 0.4773], ["In", 0.4516, 0.9595, 0.4886], ["In", 0.7873, 0.2879, 0.4934], ["In", 0.4393, 0.4803, 0.4781], ["In", 0.7179, 0.7037, 0.4834], ["Sb", 0.1167, 0.3721, 0.4413], ["Sb", 0.3618, 0.1215, 0.4424], ["Sb", 0.1109, 0.8708, 0.435], ["Sb", 0.3619, 0.6271, 0.4269], ["Sb", 0.6184, 0.3718, 0.4445], ["Sb", 0.879, 0.1278, 0.443], ["Sb", 0.6159, 0.869, 0.4432], ["Sb", 0.8687, 0.6141, 0.4363], ["In", 0.9968, 0.2484, 0.3896], ["In", 0.2475, 0.999, 0.3895], ["In", 0.9901, 0.7408, 0.3876], ["In", 0.2363, 0.489, 0.3875], ["In", 0.4978, 0.2444, 0.3931], ["In", 0.749, 0.0005, 0.3925], ["In", 0.5027, 0.7521, 0.3876], ["In", 0.7375, 0.4871, 0.39], ["Sb", 0.125, 0.125, 0.3409], ["Sb", 0.375, 0.375, 0.3409], ["Sb", 0.125, 0.625, 0.3409], ["Sb", 0.375, 0.875, 0.3409], ["Sb", 0.625, 0.125, 0.3409], ["Sb", 0.875, 0.375, 0.3409], ["Sb", 0.625, 0.625, 0.3409], ["Sb", 0.875, 0.875, 0.3409], ["In", 0.0, 0.0, 0.2922], ["In", 0.25, 0.25, 0.2922], ["In", 0.0, 0.5, 0.2922], ["In", 0.25, 0.75, 0.2922], ["In", 0.5, 0.0, 0.2922], ["In", 0.75, 0.25, 0.2922], ["In", 0.5, 0.5, 0.2922], ["In", 0.75, 0.75, 0.2922], ["Sb", 0.125, 0.375, 0.2435], ["Sb", 0.375, 0.125, 0.2435], ["Sb", 0.125, 0.875, 0.2435], ["Sb", 0.375, 0.625, 0.2435], ["Sb", 0.625, 0.375, 0.2435], ["Sb", 0.875, 0.125, 0.2435], ["Sb", 0.625, 0.875, 0.2435], ["Sb", 0.875, 0.625, 0.2435], ["In", 0.0, 0.25, 0.1948], ["In", 0.25, 0.0, 0.1948], ["In", 0.0, 0.75, 0.1948], ["In", 0.25, 0.5, 0.1948], ["In", 0.5, 0.25, 0.1948], ["In", 0.75, 0.0, 0.1948], ["In", 0.5, 0.75, 0.1948], ["In", 0.75, 0.5, 0.1948], ["Sb", 0.125, 0.125, 0.1461], ["Sb", 0.375, 0.375, 0.1461], ["Sb", 0.125, 0.625, 0.1461], ["Sb", 0.375, 0.875, 0.1461], ["Sb", 0.625, 0.125, 0.1461], ["Sb", 0.875, 0.375, 0.1461], ["Sb", 0.625, 0.625, 0.1461], ["Sb", 0.875, 0.875, 0.1461], ["In", 0.9972, 0.0053, 0.0982], ["In", 0.2449, 0.2501, 0.0966], ["In", 0.9981, 0.5079, 0.0972], ["In", 0.2532, 0.7425, 0.096], ["In", 0.5187, 0.9833, 0.0961], ["In", 0.7452, 0.2495, 0.0976], ["In", 0.4895, 0.5133, 0.0979], ["In", 0.7421, 0.7566, 0.0941], ["Sb", 0.1359, 0.3953, 0.0509], ["Sb", 0.3763, 0.1054, 0.0554], ["Sb", 0.1242, 0.8773, 0.0525], ["Sb", 0.3873, 0.6369, 0.041], ["Sb", 0.6138, 0.3796, 0.0543], ["Sb", 0.89, 0.147, 0.0497], ["Sb", 0.6485, 0.89, 0.0373], ["Sb", 0.8731, 0.6325, 0.0472], ["In", 0.978, 0.3216, 0.0019], ["In", 0.2944, 0.9491, 0.0045], ["In", 0.97, 0.7921, 0.0006], ["In", 0.2884, 0.4783, 0.9958], ["In", 0.4676, 0.2611, 0.0124], ["In", 0.8293, 0.0397, 0.9818], ["In", 0.5197, 0.7697, 0.9853], ["In", 0.7907, 0.4499, 0.013], ["N", 0.7269, 0.1008, 0.7113], ["Al", 0.438, 0.0037, 0.6555], ["O", 0.5985, 0.6982, 0.8345], ["Hf", 0.2992, 0.9578, 0.5618], ["O", 0.4821, 0.368, 0.8096], ["O", 0.7919, 0.2433, 0.5595], ["Hf", 0.2479, 0.6112, 0.8456], ["N", 0.5194, 0.7173, 0.9247], ["O", 0.252, 0.9958, 0.7525], ["O", 0.3135, 0.6897, 0.9376], ["O", 0.0614, 0.5207, 0.7385], ["O", 0.6383, 0.1335, 0.9123], ["O", 0.0055, 0.7442, 0.9421], ["N", 0.1951, 0.5494, 0.7929], ["Al", 0.6573, 0.7214, 0.7868], ["N", 0.6051, 0.456, 0.7374], ["N", 0.9621, 0.5766, 0.819], ["O", 0.8516, 0.9527, 0.8763], ["O", 0.5185, 0.7268, 0.6591], ["Hf", 0.0616, 0.466, 0.8016], ["O", 0.4588, 0.4867, 0.5816], ["Hf", 0.347, 0.3239, 0.7828], ["Hf", 0.0987, 0.1163, 0.5651], ["N", 0.3611, 0.8413, 0.5193], ["O", 0.0464, 0.3367, 0.6932], ["Hf", 0.8762, 0.7266, 0.8053], ["Hf", 0.4487, 0.7595, 0.8152], ["O", 0.3177, 0.3134, 0.9905], ["Hf", 0.5127, 0.0059, 0.8333], ["O", 0.7595, 0.1227, 0.6284], ["Hf", 0.5694, 0.1438, 0.7336], ["O", 0.352, 0.2984, 0.6019], ["Al", 0.5188, 0.1965, 0.9112], ["O", 0.3993, 0.1986, 0.7564], ["O", 0.9617, 0.2389, 0.6022], ["Al", 0.5303, 0.0772, 0.5729], ["Hf", 0.8321, 0.4444, 0.9119], ["N", 0.1398, 0.9607, 0.8248], ["O", 0.3694, 0.702, 0.863], ["O", 0.0551, 0.5838, 0.5314], ["O", 0.4703, 0.8748, 0.8604], ["O", 0.1557, 0.7335, 0.8187], ["Hf", 0.3068, 0.1196, 0.7183], ["O", 0.9564, 0.7378, 0.7585], ["O", 0.2616, 0.2973, 0.827], ["Hf", 0.9813, 0.0254, 0.674], ["Al", 0.0938, 0.0799, 0.853], ["O", 0.1189, 0.8571, 0.7527], ["O", 0.8117, 0.1591, 0.8547], ["Al", 0.9249, 0.9026, 0.6106], ["Hf", 0.4822, 0.5659, 0.7363], ["Al", 0.7893, 0.1853, 0.6726], ["Hf", 0.8033, 0.4941, 0.8216], ["O", 0.6862, 0.7943, 0.6055], ["O", 0.5942, 0.1843, 0.5564], ["Al", 0.2613, 0.6556, 0.6768], ["O", 0.6603, 0.4209, 0.8224], ["Hf", 0.4799, 0.5998, 0.6271], ["Al", 0.2733, 0.9499, 0.8044], ["Hf", 0.9253, 0.2373, 0.8217], ["O", 0.7585, 0.3066, 0.6924], ["N", 0.9697, 0.7704, 0.8577], ["Al", 0.1718, 0.2843, 0.8643], ["O", 0.0274, 0.319, 0.7823], ["O", 0.6592, 0.9714, 0.8386], ["Al", 0.1302, 0.3656, 0.5776], ["O", 0.5714, 0.0397, 0.7766], ["O", 0.0568, 0.0398, 0.9027], ["O", 0.8818, 0.8962, 0.9656], ["O", 0.212, 0.1422, 0.8722], ["Al", 0.035, 0.2423, 0.6518], ["N", 0.7647, 0.6217, 0.7872], ["O", 0.4794, 0.1203, 0.8678], ["O", 0.1908, 0.9055, 0.6029], ["Al", 0.252, 0.2223, 0.6265], ["O", 0.9243, 0.1747, 0.6753], ["O", 0.3222, 0.2169, 0.6711], ["O", 0.7254, 0.481, 0.9555], ["Al", 0.6603, 0.287, 0.5753], ["O", 0.4922, 0.6043, 0.5181], ["N", 0.6079, 0.6723, 0.7349], ["O", 0.6514, 0.4119, 0.5515], ["O", 0.4588, 0.7221, 0.5831], ["Hf", 0.8676, 0.1071, 0.585], ["Hf", 0.2366, 0.8614, 0.7118], ["O", 0.2353, 0.0995, 0.6016], ["N", 0.564, 0.9238, 0.6641], ["O", 0.2795, 0.6539, 0.5254], ["O", 0.2142, 0.3563, 0.746], ["N", 0.1406, 0.6475, 0.5984], ["Hf", 0.6258, 0.395, 0.6767], ["O", 0.6831, 0.8961, 0.7277], ["O", 0.2121, 0.7746, 0.6603], ["N", 0.8618, 0.9305, 0.6597], ["O", 0.5413, 0.2692, 0.6938], ["Hf", 0.8829, 0.8332, 0.9073], ["N", 0.1819, 0.5242, 0.674], ["O", 0.8845, 0.3718, 0.8452], ["O", 0.2337, 0.0621, 0.9653], ["O", 0.4551, 0.0717, 0.7041], ["O", 0.6976, 0.5873, 0.5291], ["Al", 0.5956, 0.3745, 0.7806], ["Hf", 0.1804, 0.9626, 0.923], ["O", 0.7425, 0.5159, 0.6751], ["N", 0.3692, 0.374, 0.5144], ["O", 0.9989, 0.7911, 0.607], ["Al", 0.3427, 0.0972, 0.8762], ["O", 0.0406, 0.2203, 0.8655], ["O", 0.1502, 0.1561, 0.7421], ["O", 0.5594, 0.8349, 0.7799], ["O", 0.7397, 0.7796, 0.5366], ["Al", 0.9961, 0.6316, 0.8692], ["N", 0.7687, 0.5515, 0.8748], ["O", 0.5321, 0.3211, 0.8889], ["Hf", 0.7227, 0.5574, 0.7342], ["N", 0.8336, 0.5996, 0.5892], ["Hf", 0.3836, 0.822, 0.9083], ["Al", 0.1046, 0.8323, 0.8481], ["Al", 0.7818, 0.0258, 0.8438], ["O", 0.1789, 0.8574, 0.9677], ["O", 0.1129, 0.9443, 0.681], ["O", 0.5155, 0.4977, 0.669], ["N", 0.97, 0.3574, 0.9365], ["N", 0.1708, 0.0228, 0.5279], ["O", 0.7327, 0.3273, 0.9086], ["O", 0.3804, 0.4471, 0.7492], ["Hf", 0.0999, 0.6954, 0.7664], ["O", 0.3325, 0.8358, 0.7952], ["Al", 0.7157, 0.8853, 0.5673], ["O", 0.3282, 0.6122, 0.6316], ["N", 0.1878, 0.8215, 0.8924], ["Hf", 0.7164, 0.9665, 0.6775], ["Al", 0.0522, 0.4786, 0.6872], ["N", 0.9996, 0.0292, 0.6086], ["O", 0.4015, 0.9217, 0.6102], ["O", 0.6005, 0.9536, 0.5712], ["O", 0.6177, 0.5974, 0.5957], ["O", 0.323, 0.974, 0.9008], ["Hf", 0.1618, 0.7212, 0.9357], ["Al", 0.899, 0.3409, 0.5751], ["N", 0.4835, 0.1072, 0.6228], ["O", 0.9534, 0.0298, 0.7356], ["Hf", 0.5319, 0.8372, 0.614], ["Al", 0.2184, 0.5399, 0.6219], ["Al", 0.5716, 0.5288, 0.5525], ["Al", 0.3571, 0.405, 0.5669], ["Al", 0.1827, 0.0118, 0.6413], ["O", 0.3551, 0.0386, 0.825], ["O", 0.1477, 0.2603, 0.5445], ["O", 0.9631, 0.112, 0.5347], ["N", 0.868, 0.4089, 0.5244], ["N", 0.5545, 0.5187, 0.8903], ["Al", 0.829, 0.5139, 0.6354], ["O", 0.4217, 0.0429, 0.5426], ["O", 0.1706, 0.5316, 0.9573], ["Al", 0.1343, 0.784, 0.6164], ["Al", 0.772, 0.4865, 0.5543], ["O", 0.0113, 0.4309, 0.582], ["Al", 0.7729, 0.3048, 0.7452], ["Hf", 0.4675, 0.2443, 0.6399], ["O", 0.0892, 0.2001, 0.9715], ["O", 0.1436, 0.3006, 0.6233], ["Hf", 0.2489, 0.2159, 0.9541], ["O", 0.1853, 0.318, 0.9158], ["O", 0.6025, 0.3194, 0.6229], ["O", 0.8046, 0.4279, 0.7607], ["Hf", 0.2421, 0.5102, 0.7349], ["Hf", 0.9935, 0.59, 0.5897], ["O", 0.3218, 0.5119, 0.8784], ["O", 0.3731, 0.1807, 0.9209], ["O", 0.0131, 0.1039, 0.8088], ["Hf", 0.9966, 0.1982, 0.9257], ["O", 0.4511, 0.4804, 0.959], ["Hf", 0.5398, 0.8157, 0.7118], ["O", 0.9617, 0.5424, 0.9066], ["Hf", 0.5872, 0.4078, 0.9363], ["Hf", 0.0903, 0.4548, 0.9163], ["O", 0.3905, 0.8361, 0.7142], ["O", 0.8289, 0.9522, 0.575], ["Hf", 0.6484, 0.6572, 0.8876], ["Al", 0.834, 0.0848, 0.7503], ["O", 0.402, 0.8746, 0.9671], ["Al", 0.4053, 0.7031, 0.5365], ["O", 0.3586, 0.6024, 0.7066], ["O", 0.9597, 0.526, 0.6511], ["O", 0.5415, 0.2707, 0.9592], ["O", 0.4339, 0.627, 0.7868], ["Hf", 0.0884, 0.0147, 0.7664], ["Al", 0.1013, 0.2839, 0.7395], ["Al", 0.7192, 0.6796, 0.5764], ["O", 0.7906, 0.0152, 0.79], ["O", 0.2075, 0.6946, 0.7258], ["N", 0.2277, 0.4661, 0.575], ["O", 0.8052, 0.4066, 0.6043], ["O", 0.7596, 0.7542, 0.9052], ["O", 0.1177, 0.1331, 0.6603], ["O", 0.1288, 0.6141, 0.885], ["Al", 0.5488, 0.4152, 0.8534], ["O", 0.8538, 0.2127, 0.7667], ["O", 0.2972, 0.0014, 0.6732], ["Al", 0.7529, 0.1929, 0.9056], ["O", 0.6496, 0.2602, 0.764], ["Al", 0.184, 0.589, 0.5499], ["Al", 0.6786, 0.9296, 0.7825], ["O", 0.1089, 0.414, 0.8565], ["O", 0.7533, 0.8172, 0.7967], ["Hf", 0.4216, 0.5811, 0.9151], ["N", 0.857, 0.1502, 0.9392]]}, "structure_after_r2scan": {"lattice_angstrom": [[13.113, 0.0, 0.0], [0.0, 13.113, 0.0], [0.0, 0.0, 33.661]], "sites_fractional": [["In", 0.0525, 0.0227, 0.488], ["In", 0.2706, 0.2716, 0.4935], ["In", 0.9882, 0.4859, 0.4896], ["In", 0.2686, 0.7675, 0.4775], ["In", 0.4617, 0.958, 0.4882], ["In", 0.7946, 0.288, 0.4938], ["In", 0.4483, 0.4809, 0.4783], ["In", 0.7265, 0.7022, 0.4836], ["Sb", 0.124, 0.3692, 0.4418], ["Sb", 0.3675, 0.1188, 0.4427], ["Sb", 0.1153, 0.8676, 0.4364], ["Sb", 0.3668, 0.6257, 0.4269], ["Sb", 0.6238, 0.3706, 0.4451], ["Sb", 0.8851, 0.1274, 0.4444], ["Sb", 0.6229, 0.8665, 0.4429], ["Sb", 0.8749, 0.6111, 0.4363], ["In", 0.9981, 0.2489, 0.3902], ["In", 0.2477, 0.9996, 0.3901], ["In", 0.9913, 0.7416, 0.3879], ["In", 0.2373, 0.4901, 0.3876], ["In", 0.5001, 0.2449, 0.3934], ["In", 0.7529, 0.0035, 0.3931], ["In", 0.5048, 0.7536, 0.3876], ["In", 0.7393, 0.4882, 0.3901], ["Sb", 0.125, 0.125, 0.3409], ["Sb", 0.375, 0.375, 0.3409], ["Sb", 0.125, 0.625, 0.3409], ["Sb", 0.375, 0.875, 0.3409], ["Sb", 0.625, 0.125, 0.3409], ["Sb", 0.875, 0.375, 0.3409], ["Sb", 0.625, 0.625, 0.3409], ["Sb", 0.875, 0.875, 0.3409], ["In", 0.0, 0.0, 0.2922], ["In", 0.25, 0.25, 0.2922], ["In", 0.0, 0.5, 0.2922], ["In", 0.25, 0.75, 0.2922], ["In", 0.5, 0.0, 0.2922], ["In", 0.75, 0.25, 0.2922], ["In", 0.5, 0.5, 0.2922], ["In", 0.75, 0.75, 0.2922], ["Sb", 0.125, 0.375, 0.2435], ["Sb", 0.375, 0.125, 0.2435], ["Sb", 0.125, 0.875, 0.2435], ["Sb", 0.375, 0.625, 0.2435], ["Sb", 0.625, 0.375, 0.2435], ["Sb", 0.875, 0.125, 0.2435], ["Sb", 0.625, 0.875, 0.2435], ["Sb", 0.875, 0.625, 0.2435], ["In", 0.0, 0.25, 0.1948], ["In", 0.25, 0.0, 0.1948], ["In", 0.0, 0.75, 0.1948], ["In", 0.25, 0.5, 0.1948], ["In", 0.5, 0.25, 0.1948], ["In", 0.75, 0.0, 0.1948], ["In", 0.5, 0.75, 0.1948], ["In", 0.75, 0.5, 0.1948], ["Sb", 0.125, 0.125, 0.1461], ["Sb", 0.375, 0.375, 0.1461], ["Sb", 0.125, 0.625, 0.1461], ["Sb", 0.375, 0.875, 0.1461], ["Sb", 0.625, 0.125, 0.1461], ["Sb", 0.875, 0.375, 0.1461], ["Sb", 0.625, 0.625, 0.1461], ["Sb", 0.875, 0.875, 0.1461], ["In", 0.996, 0.0085, 0.0976], ["In", 0.2488, 0.2458, 0.0966], ["In", 0.0031, 0.5006, 0.0976], ["In", 0.2547, 0.7407, 0.0956], ["In", 0.5209, 0.9825, 0.0957], ["In", 0.7515, 0.2464, 0.098], ["In", 0.4889, 0.5138, 0.0984], ["In", 0.7452, 0.7566, 0.0939], ["Sb", 0.1488, 0.3976, 0.0507], ["Sb", 0.3784, 0.1023, 0.0541], ["Sb", 0.1282, 0.8808, 0.0531], ["Sb", 0.3911, 0.6361, 0.0403], ["Sb", 0.6113, 0.373, 0.0556], ["Sb", 0.8903, 0.1494, 0.046], ["Sb", 0.6522, 0.8892, 0.0357], ["Sb", 0.8886, 0.6383, 0.0468], ["In", 0.0104, 0.3032, 1.0], ["In", 0.3003, 0.943, 0.0023], ["In", 0.986, 0.801, 0.9978], ["In", 0.3043, 0.4752, 0.9924], ["In", 0.4714, 0.2547, 0.0098], ["In", 0.8218, 0.036, 0.9788], ["In", 0.524, 0.7649, 0.9835], ["In", 0.7479, 0.5016, 0.017], ["N", 0.7409, 0.0971, 0.7102], ["Al", 0.4516, 0.0033, 0.6551], ["O", 0.6095, 0.6934, 0.8334], ["Hf", 0.3115, 0.9576, 0.5612], ["O", 0.4922, 0.3648, 0.8082], ["O", 0.8026, 0.2428, 0.5592], ["Hf", 0.256, 0.611, 0.8445], ["N", 0.5301, 0.7122, 0.9234], ["O", 0.2634, 0.994, 0.7519], ["O", 0.3239, 0.6868, 0.9367], ["O", 0.0725, 0.5234, 0.7376], ["O", 0.6515, 0.1283, 0.9145], ["O", 0.0156, 0.7433, 0.9412], ["N", 0.2066, 0.5475, 0.7921], ["Al", 0.6696, 0.7173, 0.7858], ["N", 0.6196, 0.4526, 0.7363], ["N", 0.9727, 0.5726, 0.8189], ["O", 0.8607, 0.9503, 0.8754], ["O", 0.531, 0.726, 0.658], ["Hf", 0.073, 0.4639, 0.8005], ["O", 0.4704, 0.4865, 0.5805], ["Hf", 0.356, 0.3225, 0.782], ["Hf", 0.1107, 0.1148, 0.5654], ["N", 0.3714, 0.8402, 0.5188], ["O", 0.059, 0.3365, 0.6925], ["Hf", 0.8873, 0.7221, 0.8046], ["Hf", 0.4603, 0.7545, 0.8132], ["O", 0.324, 0.3081, 0.9882], ["Hf", 0.5231, 0.9996, 0.8306], ["O", 0.7718, 0.1211, 0.6277], ["Hf", 0.5876, 0.1403, 0.7317], ["O", 0.3641, 0.2969, 0.6011], ["Al", 0.5318, 0.1897, 0.91], ["O", 0.4051, 0.198, 0.7559], ["O", 0.9723, 0.2383, 0.6021], ["Al", 0.5423, 0.0768, 0.5717], ["Hf", 0.8427, 0.4414, 0.9131], ["N", 0.1514, 0.9584, 0.8244], ["O", 0.3824, 0.6961, 0.8616], ["O", 0.0662, 0.5829, 0.5307], ["O", 0.4817, 0.8693, 0.8587], ["O", 0.1647, 0.7309, 0.8176], ["Hf", 0.3191, 0.1179, 0.7177], ["O", 0.9676, 0.7357, 0.7582], ["O", 0.2713, 0.2917, 0.8263], ["Hf", 0.9953, 0.0239, 0.6731], ["Al", 0.1052, 0.0782, 0.8518], ["O", 0.1309, 0.8551, 0.7519], ["O", 0.8209, 0.1567, 0.8541], ["Al", 0.9372, 0.9013, 0.6094], ["Hf", 0.4961, 0.5616, 0.734], ["Al", 0.8033, 0.1829, 0.6718], ["Hf", 0.8143, 0.4892, 0.8218], ["O", 0.6985, 0.7952, 0.6053], ["O", 0.6063, 0.1831, 0.5541], ["Al", 0.274, 0.6547, 0.6758], ["O", 0.6711, 0.4157, 0.8216], ["Hf", 0.4912, 0.599, 0.6267], ["Al", 0.2843, 0.9473, 0.8034], ["Hf", 0.9361, 0.2355, 0.8206], ["O", 0.7716, 0.3035, 0.6919], ["N", 0.9802, 0.7668, 0.8574], ["Al", 0.1816, 0.2835, 0.8636], ["O", 0.0375, 0.3168, 0.7815], ["O", 0.6694, 0.969, 0.8376], ["Al", 0.1413, 0.3647, 0.5768], ["O", 0.584, 0.0365, 0.7747], ["O", 0.066, 0.0363, 0.9013], ["O", 0.8894, 0.8964, 0.9642], ["O", 0.2239, 0.1382, 0.8739], ["Al", 0.0473, 0.2414, 0.6512], ["N", 0.7755, 0.6171, 0.7875], ["O", 0.4953, 0.1116, 0.8669], ["O", 0.2034, 0.904, 0.6022], ["Al", 0.2637, 0.2212, 0.6259], ["O", 0.9381, 0.1728, 0.6749], ["O", 0.3335, 0.2159, 0.6705], ["O", 0.7299, 0.4807, 0.9565], ["Al", 0.67, 0.2857, 0.5743], ["O", 0.5038, 0.6045, 0.5172], ["N", 0.6217, 0.6689, 0.734], ["O", 0.6627, 0.4111, 0.551], ["O", 0.4706, 0.7223, 0.5821], ["Hf", 0.8794, 0.1061, 0.5841], ["Hf", 0.2493, 0.8594, 0.7115], ["O", 0.249, 0.0979, 0.6009], ["N", 0.5764, 0.9231, 0.6632], ["O", 0.2908, 0.6525, 0.5249], ["O", 0.2235, 0.3571, 0.746], ["N", 0.1525, 0.6466, 0.5976], ["Hf", 0.6398, 0.3927, 0.6754], ["O", 0.6962, 0.8938, 0.7264], ["O", 0.2239, 0.7731, 0.6597], ["N", 0.8762, 0.929, 0.6587], ["O", 0.555, 0.267, 0.6932], ["Hf", 0.8914, 0.8305, 0.906], ["N", 0.1944, 0.5242, 0.6734], ["O", 0.8937, 0.3664, 0.8468], ["O", 0.2469, 0.0569, 0.9628], ["O", 0.4673, 0.0725, 0.7033], ["O", 0.7088, 0.5864, 0.5289], ["Al", 0.6068, 0.3707, 0.7794], ["Hf", 0.1919, 0.9595, 0.9204], ["O", 0.7569, 0.5125, 0.6746], ["N", 0.3792, 0.3726, 0.5139], ["O", 0.0112, 0.7891, 0.6056], ["Al", 0.3565, 0.0927, 0.8746], ["O", 0.0524, 0.2178, 0.8646], ["O", 0.1596, 0.1546, 0.741], ["O", 0.5717, 0.8325, 0.7791], ["O", 0.7504, 0.7786, 0.5362], ["Al", 0.0049, 0.6274, 0.8689], ["N", 0.7783, 0.5451, 0.8755], ["O", 0.5459, 0.3135, 0.8869], ["Hf", 0.7366, 0.5551, 0.7338], ["N", 0.8455, 0.5995, 0.5887], ["Hf", 0.393, 0.819, 0.9057], ["Al", 0.1149, 0.8289, 0.8472], ["Al", 0.7915, 0.0236, 0.8427], ["O", 0.1855, 0.8553, 0.9658], ["O", 0.1268, 0.9439, 0.6804], ["O", 0.5292, 0.4961, 0.6679], ["N", 0.9816, 0.3532, 0.9385], ["N", 0.1824, 0.0218, 0.5276], ["O", 0.7418, 0.3245, 0.9104], ["O", 0.3926, 0.4447, 0.7476], ["Hf", 0.111, 0.6923, 0.7649], ["O", 0.3441, 0.8335, 0.7946], ["Al", 0.7271, 0.8849, 0.5666], ["O", 0.3395, 0.6115, 0.6302], ["N", 0.202, 0.8168, 0.8908], ["Hf", 0.7304, 0.9627, 0.676], ["Al", 0.0652, 0.4787, 0.6868], ["N", 0.0111, 0.0277, 0.6073], ["O", 0.4145, 0.9226, 0.6091], ["O", 0.6114, 0.9525, 0.5697], ["O", 0.6289, 0.5978, 0.5951], ["O", 0.3353, 0.9699, 0.8988], ["Hf", 0.1728, 0.717, 0.9344], ["Al", 0.9107, 0.3404, 0.5748], ["N", 0.4983, 0.1067, 0.6222], ["O", 0.9653, 0.0264, 0.7346], ["Hf", 0.5435, 0.8369, 0.6129], ["Al", 0.23, 0.5384, 0.6211], ["Al", 0.5834, 0.5289, 0.5519], ["Al", 0.3686, 0.4037, 0.5665], ["Al", 0.1979, 0.0099, 0.6408], ["O", 0.3653, 0.0372, 0.8239], ["O", 0.1597, 0.2595, 0.5438], ["O", 0.9754, 0.1138, 0.5342], ["N", 0.8777, 0.4075, 0.524], ["N", 0.5628, 0.5126, 0.889], ["Al", 0.8424, 0.5136, 0.6348], ["O", 0.4334, 0.0433, 0.5415], ["O", 0.1818, 0.5289, 0.9566], ["Al", 0.1464, 0.7826, 0.6157], ["Al", 0.7835, 0.4859, 0.5544], ["O", 0.0226, 0.4298, 0.5807], ["Al", 0.7854, 0.3025, 0.7447], ["Hf", 0.4785, 0.2425, 0.6399], ["O", 0.1021, 0.1891, 0.9691], ["O", 0.155, 0.299, 0.6223], ["Hf", 0.2613, 0.21, 0.9503], ["O", 0.1963, 0.3168, 0.9149], ["O", 0.613, 0.3171, 0.6217], ["O", 0.8181, 0.4243, 0.7608], ["Hf", 0.2565, 0.511, 0.7339], ["Hf", 0.0054, 0.5914, 0.5894], ["O", 0.3247, 0.5095, 0.8785], ["O", 0.3882, 0.1758, 0.9194], ["O", 0.0242, 0.1016, 0.8082], ["Hf", 0.0059, 0.1883, 0.9238], ["O", 0.4577, 0.4768, 0.9575], ["Hf", 0.5522, 0.8135, 0.7106], ["O", 0.9716, 0.5375, 0.9066], ["Hf", 0.5958, 0.4018, 0.9342], ["Hf", 0.1017, 0.4528, 0.9156], ["O", 0.4037, 0.8353, 0.7134], ["O", 0.8406, 0.9512, 0.5738], ["Hf", 0.6588, 0.6526, 0.8863], ["Al", 0.8466, 0.0814, 0.7496], ["O", 0.4098, 0.8704, 0.9651], ["Al", 0.4163, 0.7026, 0.5358], ["O", 0.373, 0.6012, 0.7045], ["O", 0.9736, 0.5261, 0.6501], ["O", 0.5498, 0.2669, 0.9581], ["O", 0.4453, 0.6242, 0.7843], ["Hf", 0.0999, 0.0129, 0.7654], ["Al", 0.1125, 0.2826, 0.7388], ["Al", 0.7311, 0.6793, 0.5763], ["O", 0.802, 0.0122, 0.7892], ["O", 0.2221, 0.6924, 0.7254], ["N", 0.2391, 0.465, 0.5742], ["O", 0.8173, 0.4069, 0.6038], ["O", 0.7692, 0.7501, 0.9047], ["O", 0.1305, 0.1314, 0.6586], ["O", 0.1371, 0.6113, 0.8847], ["Al", 0.5593, 0.4095, 0.8517], ["O", 0.8652, 0.2092, 0.766], ["O", 0.3113, 0.999, 0.6723], ["Al", 0.7636, 0.1901, 0.9046], ["O", 0.662, 0.2564, 0.7632], ["Al", 0.195, 0.5876, 0.5493], ["Al", 0.6906, 0.926, 0.7813], ["O", 0.1183, 0.4113, 0.8555], ["O", 0.7647, 0.8137, 0.7956], ["Hf", 0.43, 0.5774, 0.9128], ["N", 0.8674, 0.1452, 0.9381]]}, "definitions": "The barrier for holes is the channel's valence edge less the insulator's, and that for electrons is the insulator's conduction edge less the channel's. By our own rule, the glass's valence edge passes over one filled level for every 20 anions, which in oxides usually puts it 0.2 to 0.7 eV under the highest, and with nitrogen can put it further. Its conduction edge passes over up to as many empty levels that are spread over fewer than ten atoms.", "notes_on_the_results": {"caveats": ["The channel has next to no gap in this calculation, and any that the real one has would lower the barrier for electrons."]}, "run_times": ["r²SCAN and HSE06 on the channel's crystal in our DFT code (8 atoms): 59 s on 16 vCPUs (AMD EPYC).", "melt, quench and vibrations of the glass with PET-MAD, 6 runs (114 atoms): 3,104 to 4,281 s each on 4 vCPUs (AMD EPYC).", "r²SCAN relaxation of the glass in our DFT code, 6 runs (114 atoms): 205 to 747 s each on 16 vCPUs (Intel Xeon).", "levels of the glass in our DFT code, once with HSE06 and twice with dielectric-dependent PBE0, 6 runs (114 atoms): 409 to 640 s each on 16 vCPUs (AMD EPYC).", "melt and quench of the insulator on the channel with PET-MAD, 10 runs (296 atoms): 1,260 to 3,901 s each on 16 vCPUs (AMD EPYC).", "r²SCAN relaxation of the stack in our DFT code, 10 runs (296 atoms): 622 to 1,046 s each on 16 vCPUs (AMD EPYC, Intel Xeon)."]}